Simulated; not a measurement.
{"formula": "Fe2P5O16", "space_group": "P2/c", "property": "magnetic ground state among collinear orders", "method": {"name": "r²SCAN+U (U = 2.5 eV on Fe)", "program": "dft", "known_error": "On oxides and halides with a U in our tests, it told rightly whether a magnet has a net moment or is an antiferromagnet in 158 of 184, missed measured ordered moments by 0.3 μB on average, and gave an order to 10 of 11 that really have none. Its competing phases and elements may have used any of our builds. Put on one zero, their energies agreed within 0.13 meV per atom in nine of ten, but about one magnetic run in fifty ended in another state."}, "notes": ["The moments are spins alone, and a site's is that within a sphere whose radius is about 0.4 of its atom's shortest bond.", "A label such as O1 counts that element's sites, in the structure's order.", "The polarisation is averaged over about 0.1 eV."], "caution": "Some of these results are doubtful; see the notes after them.", "structure": {"cell": {"a": 5.028, "b": 6.733, "c": 18.758, "beta": 90.38}, "sites": [["Fe", "4g", 0.2495, 0.1827, 0.4068], ["P", "2e", 0, 0.261, 0.25], ["P", "4g", 0.2408, 0.1278, 0.578], ["P", "4g", 0.261, 0.4623, 0.1312], ["O", "4g", 0.0428, 0.0534, 0.9305], ["O", "4g", 0.0654, 0.3626, 0.0829], ["O", "4g", 0.1473, 0.1431, 0.3048], ["O", "4g", 0.2019, 0.4092, 0.2127], ["O", "4g", 0.2179, 0.3065, 0.6347], ["O", "4g", 0.3437, 0.2152, 0.509], ["O", "4g", 0.425, 0.0212, 0.1122], ["O", "4g", 0.4499, 0.4251, 0.3821]], "relaxed_in": "r²SCAN+U (U = 2.5 eV on Fe)", "starting_structure": "a calculated one from the Materials Project"}, "values": {"magnetic_order": "ferromagnetic", "kind_of_order_is_decided_in_this_method": false, "net_moment_μB_per_formula_unit": 9.0, "magnetisation_T": 0.33, "site_moments_μB": {"Fe": 3.98, "O1": -0.04, "O2": 0.06, "O3": 0.04, "O8": 0.05}, "spin_polarisation_at_fermi_level_percent": 100, "whole_band_gap_of_the_insulating_spin_eV": 3.11, "list_of_orders": [{"order": "parallel spins", "energy_meV_per_magnetic_atom": 0}, {"order": "spins opposed in none of the Fe–Fe pairs at 4.95 Å, all at 6.06 Å and none at 6.38 Å", "energy_meV_per_magnetic_atom": 1.6}, {"order": "spins opposed in none of the Fe–Fe pairs at 4.95 Å, none at 6.06 Å and all at 6.38 Å", "energy_meV_per_magnetic_atom": 3.9}, {"order": "spins opposed in none of the Fe–Fe pairs at 4.95 Å, all at 6.06 Å and all at 6.38 Å", "energy_meV_per_magnetic_atom": 5.6}, {"order": "spins opposed in all of the Fe–Fe pairs at 4.95 Å, none at 6.06 Å and none at 6.38 Å", "energy_meV_per_magnetic_atom": 6.9}]}, "ground_state": {"method": "r²SCAN+U", "program": "dft", "energy_above_hull_meV_per_atom": 43}, "notes_on_the_results": {"notes": ["By their coarse meshes of k-points, the list's energies can be several meV off.", "The magnetic order is undecided, since the lowest states are too close to rank with confidence. One of them has opposed spins and no net moment, and the values are for another.", "This is the lowest state found from 19 collinear starts. The list's distances and energies, per Fe, are from rougher runs with fewer k-points, on the structure relaxed from parallel spins. With the full k-points, and relaxed only where that promised a gain, the best other state lies 1.7 meV per Fe higher. The list leaves out further states, from +7.6 up.", "The electrons with a U may settle in several states, and this is the lowest that a search found in this cell.", "The ground state's Fermi level lies about 0.2 eV below a gap of about 2.6 eV, with 2 holes between them for every 46 atoms. A functional without exact exchange, or a high symmetry, can spread out a carrier that the real crystal traps. It is a half-metal, with its gap in the minority spin.", "The crystal comes out as a metal with its U, which suits insulators: a U favours moments, and an order of charges or orbitals that would open a gap can be missed."]}}